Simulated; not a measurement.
{"formula": "CoHfTe2", "space_group": "Cmce", "property": "orbital make-up of the electronic states", "method": {"name": "r²SCAN+rVV10, with Löwdin's projections of the states", "program": "our DFT code", "known_error": "In our tests on 61 crystals, our DFT code and VASP agreed within 0.05 eV on a centre and 1 point on a share nine times in ten, but another choice of orbitals often changes a share by 10 to 60% of itself, and typically moves a centre by 0.1 eV, or by 0.3 for an early metal's d and 0.7 for a metal's p."}, "notes": ["Our DFT code projects the states on free atoms' orbitals, made orthogonal by Löwdin's method, and our own script averages over energy, so counts and shares are approximate.", "A shell's centre is the mean energy of the middle 80% of its filled states, over all its element's atoms, and its marks are the means around their 10% and 90% points. Its count includes its share of the bonds, so a formally empty shell has one too.", "Energies are from the Fermi level, and states are counted down to −12 eV, or −17 for Hf 5d, Te 5s and Te 5p. A shell may have gaps between its marks, so its centre is a mean and needn't be a level. Weight in a distant band can pull a mark far out, and the centre too.", "Densities of states are of both spins, and are converged to about 5%, except beside narrow peaks and in dips. Those at the Fermi level are averaged over about 0.1 eV, so beside a steep edge they take in its tail.", "The rest of the states lies in shells that aren't named, such as most elements' outer s, or in no orbital, as between the atoms. Most metals' empty p shells aren't projected on, so their neighbours' counts and shares take in part of that weight.", "These states are calculated without spin–orbit coupling, which would split Hf 5d and Te 5p.", "The remaining notes are on the crystal's structure and ground state.", "r²SCAN+rVV10 can give a metal moments that are too large, or that the real one lacks, and can choose the wrong order.", "r²SCAN puts the magnetic metals Cr, Fe and Co too low in energy beside many of their compounds, so this crystal's energy above the hull may be too high."], "caution": "The crystal's structure or ground state is in some doubt; see the notes after the results.", "values": {"filled_shells": {"Co 3d": {"electrons_per_atom": 7.9, "centre_eV": -2.05, "lower_mark_eV": -4.0, "upper_mark_eV": -0.6}, "Hf 5d": {"electrons_per_atom": 3.2, "centre_eV": -2.95, "lower_mark_eV": null, "upper_mark_eV": -0.7}, "Te 5s": {"electrons_per_atom": 1.8, "centre_eV": -11.73, "lower_mark_eV": -12.8, "upper_mark_eV": -7.1}, "Te 5p": {"electrons_per_atom": 4.3, "centre_eV": -3.5, "lower_mark_eV": -5.7, "upper_mark_eV": -1.1}}, "states_at_the_fermi_level_per_eV_per_atom": 0.22, "mean_states_per_eV_per_atom_in_ranges_from_the_fermi_level": {"−1.5 to 0 eV": 0.88, "−0.3 to 0 eV": 0.42, "0 to 0.3 eV": 0.36, "0 to 1.5 eV": 0.5}, "shares_at_the_fermi_level_percent": {"Co 3d": 49, "Te 5p": 29, "Hf 5d": 18, "Te 5s": 1, "the rest": 4}, "states_at_the_fermi_level_per_eV_per_atom_of_its_element": {"Co 3d": 0.43, "Hf 5d": 0.16, "Te 5s": 0.003, "Te 5p": 0.13}}, "structure": {"cell": {"a": 7.955, "b": 14.804, "c": 6.539}, "sites": [["Co", "8f", 0, 0.0586, 0.1541], ["Hf", "8d", 0.2896, 0, 0], ["Te", "8e", 0.25, 0.1608, 0.25], ["Te", "8f", 0, 0.1091, 0.7695]], "relaxed_in": "r²SCAN+rVV10", "starting_structure": "a calculated one from the Alexandria database"}, "ground_state": {"method": "r²SCAN+rVV10", "program": "our DFT code", "energy_above_hull_meV_per_atom": 146, "magnetic_order": "antiferromagnetic", "kind_of_order_is_decided_in_this_method": false}, "notes_on_the_results": {"notes": ["Part of Hf 5d lies far down, among the s bands, which pull its lower mark down to −8.1 eV, so that isn't given as a value.", "Within 1.5 eV of the Fermi level the density of states, per eV and atom and averaged over about 0.1 eV, is highest (1.39) at −1.30 eV. Within 1.5 eV of the Fermi level it is lowest (0.22) at the Fermi level.", "The remaining notes are on the crystal's structure and ground state.", "The magnetic order is undecided, since the lowest states are too close to rank with confidence."]}, "run_times": {"this_property": ["Our DFT code, r²SCAN+rVV10 single point with density of states (32 atoms, 90 k-points, 450-point k-mesh for the density of states, spin-polarised): 6.0 min on 16 vCPUs (AMD EPYC)."]}}